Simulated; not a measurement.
{"material": "amorphous As₂₀Ge₁₀Te₄₈S₂₂", "family": "selector and phase-change alloys", "design": {"base": "Te", "second": "Ge", "second_percent": 10, "third": "S", "third_percent": 22, "fourth": "As", "fourth_percent": 20}, "nominal_atomic_percent": {"As": 20.0, "Ge": 10.0, "S": 22.0, "Te": 48.0}, "method": "A learned potential (a NEP) cooled 6 melts of about 100 atoms (starting temperature 1200 K) at 0.7 K/ps, under 0.3 GPa, and another, PET-MAD, annealed them. r²SCAN+rVV10 then relaxed each glass's atoms and volume at 0 K. The melts were cooled under a load, which was chosen to bring six trial glasses near their measured densities. So fast a quench leaves more disorder than a real glass has, and the composition may really crystallise or unmix. The cells were relaxed in r²SCAN+rVV10 at one k-point, without spin, first by VASP and then more tightly by our DFT code, which moved a cell's atoms by up to 0.94 Å. The density, the neighbours, the spectrum and HSE06's levels are our DFT code's, of the cells as it left them. The moduli, the formation energy and any dielectric constant are VASP's, of the cells as VASP had left them. A cell counts as relaxed if no force is over 0.15 eV/Å. A learned potential proposes how the ions follow a strain or a field, and directions in which it slides are pinned. That can leave one cell's modulus a fifth too high. The moduli are Voigt's averages, an upper bound. Neighbours are counted within 0.4 Å of the sum of their covalent radii but not across four-membered rings, and their means are over the atoms. The mean bond length averages each kind of bond's median. The formation energy is from the elements' crystals and molecules, whose runs had their own cutoff and k-meshes, with no correction. The electrons' responses are plain r²SCAN's. The spectrum is our DFT code's, of independent electrons on a 2×2×2 mesh, with the empty bands raised by HSE06's shift. Tauc's line is fitted where α is 100,000 to 400,000 per cm. The index is at 1550 nm, from that spectrum alone. The index leaves out the defects' absorption, below the Tauc gap or under 0.25 eV in r²SCAN. From that cut up to the foot of the range of Tauc's fit, or to 0.2 eV above the cut if that is higher, ε₂ is capped by a curve of Tauc's form, (1 − cut/E)², which is scaled to meet the spectrum there, so that ε₂ falls to zero with no step. That shape is a choice. The index's standard error holds the cut and the cap still. A nearly gapless cell's index can be a fifth from the others'. In plain r²SCAN the mean gap of the cells is 0.40 eV at Γ, but 0.14 eV on the spectrum's mesh, so a gap at Γ can overstate a cell's band gap.", "check_against_measurements": {"summary": "Against measurements on chalcogenide films and glasses, this method's mean error, and its root-mean-square error in a change, were: density 3% low and 4% (32 cases, and 1 with no value); Young's modulus 14% low and 20% (32 cases); index 7% high and 11% (18 cases); dielectric constant κ 4% high and 24% (8 cases, and 2 with no value); Tauc gap 22% low and 29% (27 cases). Over amorphous materials of all sorts, they were 1% high and 2% for 50 bond lengths, and 1% high and 13% for 53 coordination numbers. Between like materials the Tauc gap did no better than predicting no change. There were too few cases to judge dielectric constant κ. No formation energy or thermal conductivity was compared. The check didn't have the cap on the spectrum, or our DFT code's relaxation, spectra and levels, so the errors with those are untested.", "properties": {"density": {"bar": "met", "least_change_taken_as_resolved": "10%"}, "Young's modulus": {"bar": "missed, with an error in a change of 20%, against a bar of 13% and 44% for predicting no change", "least_change_taken_as_resolved": "22%"}, "refractive index": {"bar": "missed, with an error in a change of 11%, against a bar of 3.5% and 22% for predicting no change", "least_change_taken_as_resolved": "13%"}, "mean bond length": {"bar": "missed, with an error in a change of 2.7% among films, against a bar of 2% and 22% for predicting no change", "least_change_taken_as_resolved": "4%"}, "mean coordination number": {"bar": "missed, with an error in a change of 13% (15% among films), against a bar of 10% and 69% for predicting no change", "least_change_taken_as_resolved": "17%"}}, "failed": {"Tauc gap, between like materials": "an error in a change of 29%, against a bar of 9% and 24% for predicting no change"}}, "density_g_per_cm3": {"mean": 4.723, "standard_error": 0.029, "cells": 6}, "youngs_modulus_gpa": null, "refractive_index": {"mean": 3.474, "standard_error": 0.049, "cells": 6}, "tauc_gap_ev": {"mean": 0.87, "standard_error": 0.035, "cells": 6}, "mean_coordination": {"mean": 2.43, "standard_error": 0.01, "cells": 6}, "mean_bond_length_angstrom": {"mean": 2.526, "standard_error": 0.001, "cells": 6}, "formation_energy_ev_per_atom": {"mean": 0.007, "standard_error": 0.002, "cells": 6}, "reuss_lower_bound_on_youngs_modulus_gpa": null, "neighbours": {"As": {"As": {"number": 0.417, "median_distance_angstrom": 2.511}, "Ge": {"number": 0.1, "median_distance_angstrom": 2.496}, "S": {"number": 0.892, "median_distance_angstrom": 2.276}, "Te": {"number": 1.633, "median_distance_angstrom": 2.644}}, "Ge": {"As": {"number": 0.2, "median_distance_angstrom": 2.496}, "Ge": {"number": 0.033, "median_distance_angstrom": 2.52}, "S": {"number": 2.567, "median_distance_angstrom": 2.246}, "Te": {"number": 1.183, "median_distance_angstrom": 2.612}}, "S": {"As": {"number": 0.811, "median_distance_angstrom": 2.276}, "Ge": {"number": 1.167, "median_distance_angstrom": 2.246}}, "Te": {"As": {"number": 0.681, "median_distance_angstrom": 2.644}, "Ge": {"number": 0.247, "median_distance_angstrom": 2.612}, "Te": {"number": 1.118, "median_distance_angstrom": 2.784}}}, "spectrum": {"note": "Near and below the gap it includes the defect states that so fast a quench leaves. There one cell's transition can dominate, and so coarse a mesh can exaggerate it. Points that those lowest transitions dominate are left out.", "photon_energy_ev": [0.9, 1.4, 1.9, 2.4, 2.9, 3.4, 3.9], "epsilon_2": [2.944, 3.83, 8.279, 10.706, 11.396, 10.899, 9.933]}, "each_cells_hse06_gap_between_levels_at_gamma_ev": [0.482, 0.454, 1.054, 0.566, 0.396, 0.683], "hse06_shift_of_the_spectrum_ev": 0.355, "each_cells_refractive_index": [3.373, 3.664, 3.422, 3.424, 3.381, 3.569], "notes_on_the_results": {"why_null": "Values of youngs_modulus_gpa and reuss_lower_bound_on_youngs_modulus_gpa that aren't known to be sound are left out.", "remarks": ["Cell 1 gave no response to a field. As VASP had left it, its gap in r²SCAN is under 0.25 eV, which is too narrow for a finite field.", "Cell 2 gave no response to a field. As VASP had left it, its gap in r²SCAN is under 0.25 eV, which is too narrow for a finite field.", "Cell 3 gave no response to a field. The electrons didn't reach self-consistency.", "Cell 4 gave no response to a field. As VASP had left it, its gap in r²SCAN is under 0.25 eV, which is too narrow for a finite field.", "HSE06's highest filled and lowest empty levels at Γ may be a defect's.", "HSE06's shift is how much further apart it puts the six levels on each side of the gap, on average, than r²SCAN does.", "Tauc's line is fitted to the cells' mean r²SCAN spectrum of independent electrons, raised by HSE06's shift, where α is 100,000 to 400,000 cm⁻¹.", "The cells that have a spectrum have a mean density of 4.723 g/cm³.", "The index depends on the place and the shape of its cut. With a linear ramp from 0.2 eV below the cut to 0.2 eV above it, in place of the cap, it would be 3.596."]}, "run_times": ["melt and quench on a learned NEP in LAMMPS, and an anneal on PET-MAD-S 1.6, 6 runs (100 atoms): 761 to 1,229 s each on 4 vCPUs (AMD EPYC, Intel Xeon).", "r²SCAN+rVV10 relaxation in our DFT code, 6 runs (100 atoms): 79 to 309 s each on 8 vCPUs (AMD EPYC, Intel Xeon).", "r²SCAN optical spectrum and HSE06 levels in our DFT code, 6 runs (100 atoms): 120 to 272 s each on 16 vCPUs (AMD EPYC, Intel Xeon)."]}